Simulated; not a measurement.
{"formula": "K2IrBr2F4", "space_group": "C2/m", "property": "band gap", "method": {"name": "HSE06, without phonons or spin–orbit coupling", "program": "The DFT code (and the DFT code for the ground state's spin–orbit coupling)", "known_error": "In our one test on a magnet of a 4d or 5d metal HSE06's gap was about 2 eV wider than the measured one, and in 44 magnetic insulators of 3d metals it missed by 0.7 eV on average."}, "notes": ["Spin–orbit coupling, which is left out, may change this gap.", "An atomic sphere holds only a third to three quarters of a 4d or 5d ion's spin.", "Coordinates of k are in the reciprocal axes of the conventional cell.", "The remaining notes are on the crystal's structure and ground state.", "The magnetic orders were compared without spin–orbit coupling, which is strong on Ir, and can change which is lowest.", "r²SCAN can choose the wrong magnetic order, or give one to a crystal that really has none."], "caution": "The crystal's structure or ground state is in some doubt; see the notes after the results.", "structure": {"cell": {"a": 10.744, "b": 6.497, "c": 7.04, "beta": 125.26}, "sites": [["K", "4i", 0.2583, 0, 0.8171], ["Ir", "2a", 0, 0, 0], ["Br", "4i", 0.2708, 0, 0.3448], ["F", "8j", 0.0524, 0.2114, 0.8634]], "relaxed_in": "r²SCAN", "starting_structure": "a calculated one, made by putting other elements into a structure from the Materials Project or the Crystallography Open Database and relaxing it with the learned potential PET-OMat"}, "values": {"band_gap_eV": 1.81, "gap_type": "direct", "valence_top_at": "zone-boundary point k = (1, 0, 0)", "conduction_bottom_at": "zone-boundary point k = (1, 0, 0)", "least_direct_gap_eV": 1.81, "band_gap_with_spin_orbit_eV": null, "sizes_of_the_largest_moments_within_atomic_spheres_μB": {"Ir": 0.56}}, "ground_state": {"method": "r²SCAN", "program": "The DFT code, and the DFT code for spin–orbit coupling, in r²SCAN's locally collinear form", "energy_above_hull_meV_per_atom": 21, "band_gap_eV": 0.5, "band_gap_with_spin_orbit_eV": 0.58, "magnetic_order": "ferromagnetic", "kind_of_order_is_decided_in_this_method": false}, "notes_on_the_results": {"notes": ["Both edges belong to the minority spin.", "HSE06 with spin–orbit coupling isn't set up here for magnets. The change that the coupling makes in r²SCAN would leave a gap of 1.89 eV, but what it does to this partly filled shell there needn't hold in HSE06.", "The remaining notes are on the crystal's structure and ground state.", "The magnetic order is undecided, since the lowest states are too close to rank with confidence.", "The gap depends on the order: in r²SCAN and on the same k-points, another state, with opposed spins and no net moment, has a gap that is 0.09 eV wider.", "Spin–orbit coupling takes the ground state's largest spin moment from 0.53 to 0.27 μB.", "The two runs' gaps are 0.61 eV with the coupling and 0.53 eV without it, and the gap that is given adds that change to the ground state's own. The spins' common axis was held where it started, and another may be lower in energy.", "With spin–orbit coupling, Ir's spin density can point many ways within each atom, and r²SCAN has no unique form for that. The run with it takes the locally collinear form, which follows the spin's direction at each point. The gap and Ir's spin can depend strongly on that choice, and on the code. The projected form, which is the DFT code's default and takes only the spin along one axis, tends to give narrower gaps, and the multicollinear form wider ones. None is known to be the most accurate."]}, "run_times": {"this_property": ["HSE06 single point with band energies (9 atoms, 45 k-points, bands at 5 k-points, spin-polarised): 30 s on 16 vCPUs (Intel Xeon)."]}}